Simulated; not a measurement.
{"film": "amorphous InGaZnO₄", "defect": "an oxygen vacancy", "method": "Plane-wave PAW DFT in VASP 6.6.1, with the potentials In_d, Ga_d_GW, Zn, O and H, at 450 eV, in a periodic amorphous cell of about 72 metal atoms, made self-consistent at the one k-point (¼, ¼, ¼). Each run begins with a rough one in PBEsol, which in a charged cell gives a BRMIX warning, as it starts from neutral atoms. Every run is a single point at a structure that r²SCAN relaxed in our DFT code, in a cell that a learned potential had quenched. A defect's structure is a minimum from a search about one site. It needn't be the lowest there, nor its charge the stable one. The cell has one defect for about 100 O, and a uniform background cancels any charge. Its O are matched to the perfect film's by the least movement, which also names any vacant site, and a distance from the defect is from the nearest of that site and its H. r²SCAN and LAK are meta-GGAs, and HSE06 is a screened hybrid. A shift is a core electron's binding energy, as XPS sees it, less its element's mean in the perfect cell. An initial-state shift has no hole, and is that of the depth of r²SCAN's 1s level, for the metals too. A shift with the hole comes from the cost in total energy of taking an electron from one atom's O 1s, In 3d, Ga 2p or Zn 2p shell and out of the cell, while the valence electrons relax, without spin, and the atoms and the other core electrons are held. That cost less the 1s level's depth is set against its mean over eight O, or two atoms of that metal, drawn at random from the perfect cell, and the difference is added to the initial-state shift. A defect's cell is aligned with the perfect one on the levels of the half of the atoms that lie furthest from the defect. The atoms described are any hydroxyl's O, the nearest metal to any H on metal and, where electrons are trapped, the nearby metal or pair of metals whose spheres gain most s electrons in r²SCAN. Beside an H, those must also match the metals that hold the electrons in our DFT code. If that leaves no O or no metal, the most changed one is added, which is that within 4 Å whose 1s level the defect moves most, up or down. In, Ga and Zn count as bonded to O within 2.65, 2.35 and 2.5 Å, and to H within 2.45, 2.2 and 2.25, and H to O within 1.3.", "film's_making": "The film is modelled by 8 cubic, periodic and stoichiometric cells of 168 atoms, with no surface and no hydrogen of their own. A learned potential cooled each from a melt, at 10 K/ps from 1,900 to 700 K, at no pressure. r²SCAN relaxed the cells to zero pressure, though a cube keeps a shear stress of about 1 GPa, and aged them: it put a vacancy (neutral, and +2) or a proton at each O, or a hydride beside each metal atom, relaxed, undid that and relaxed again, and kept any form that was over 0.04 eV lower with no O–O or metal–metal bond. A wider search can still find lower ones. A sputtered or ALD film isn't made so, and its structure may differ.", "known_errors": "An initial-state shift can have the wrong sign beside a defect: in our first 450 or so defects, r²SCAN's hole added 0.4 to 1.0 eV at a hydroxyl, and took 0.3 to 1.0 eV from a metal with trapped electrons, 0.2 ± 0.1 from a hydride's metal and 0.1 ± 0.2 from an O beside a vacancy. Beside a charged defect that was alone, with no free carriers, the shifts would be roughly 0.2 eV higher for each positive charge and lower for each negative one, which can be 100% of them, and that isn't added. The few drawn atoms leave the zero of the shifts with a hole unsure by about 0.04 eV, or 8% of a shift of 0.5 eV. In five defects' cells, a cutoff of 600 eV or four k-points moved r²SCAN's shifts by at most 0.01 eV, or 2% of their mean size. Between gases, such shifts were within about 5% of those of PySCF with all electrons, though each metal had only two or three gases. No larger cell was tried, and no second code has repeated a film.", "lab_check": "Against hydroxyls' measured O 1s shifts in eight crystalline hydroxides and oxyhydroxides, r²SCAN's were 14% (0.16 eV) off on average, mostly too small, which passes our bar of 25%. LAK's and HSE06's were 12% off. In amorphous InGaZnO₄, ZnGa₂O₄ and ZnAl₂O₄, seven separations of O 1s from a metal's line, less the same in that metal's own oxide, were 92% (0.23 eV) off in r²SCAN, which misses that bar, though the sources themselves scatter by 0.1 to 0.3 eV. The shifts of metal–metal bonds in GaSe and InSe had the right sign and were 33% too small, but are too few for a test. No shift at a vacancy or a hydride was checked.", "series": "XPS shifts: oxygen vacancies in amorphous InGaZnO₄", "cell": {"name": "cell 1, site 94", "atoms_with_no_defect": "In24 Ga24 Zn24 O96", "side_Å": 12.93, "film's_density_g/cm³": 5.84}, "charge": "0", "metals_about_the_vacant_site_in_the_perfect_film": "In3", "atoms_within_4_Å_of_the_defect_or_described_below,_by_their_numbers_in_this_cell,_xyz_in_Å": "the vacant site: 0.00 0.00 0.00; In 13: 0.13 1.64 0.59; In 17: -1.37 -0.49 -1.10; In 3: 1.81 -0.97 -0.05; O 139: 0.46 -2.06 -1.24; O 127: 0.58 0.74 2.56; O 166: -2.79 -0.39 0.60; O 153: 2.42 0.43 -1.55; O 162: 1.31 -2.12 1.69; O 121: 0.23 2.78 -1.26; Zn 51: 0.93 1.54 -2.51; O 86: -0.48 0.32 -3.04; O 126: -2.51 1.45 -1.37; In 2: -0.06 -1.19 3.00; O 76: -1.28 -2.49 1.98; O 94: -1.79 2.82 0.82; Ga 38: -2.95 1.39 1.23; O 72: 3.31 0.88 1.13; O 101: 1.35 3.09 1.45; O 136: -2.16 -2.13 -2.29; Zn 65: -1.68 3.18 -1.26", "about_this_form": ["In r²SCAN this form's highest filled level lies 0.3 to 0.7 eV under the conduction edge. "], "atoms": [{"line": "O 1s of atom 139", "is": "the most changed O within 4 Å", "neighbours_(and_how_many_O_each_metal_has)": "Zn at 2.10 Å (4 O), In at 2.11 Å (4 O), In at 2.28 Å (5 O), In at 2.42 Å (5 O)", "from_the_defect_Å": 2.45, "in_the_perfect_film": "Zn at 1.98 Å (5 O), In at 2.04 Å (5 O), In at 2.14 Å (5 O)", "moved_from_there_Å": 0.45, "initial-state_shift_in_r²SCAN_eV": -0.33, "of_which_the_change_from_the_perfect_film_eV": 0.61, "shift_with_the_hole_eV": {"r²SCAN": -0.82, "LAK": -0.87, "HSE06": -0.85}}, {"line": "In 3d of atom 13", "is": "a metal with a share of the trapped electrons", "neighbours": "O at 2.08, 2.18, 2.21 and 2.27 Å; nearest metal Zn at 3.02 Å", "from_the_defect_Å": 1.75, "in_the_perfect_film": "O at 2.04, 2.05, 2.13, 2.16 and 2.19 Å; nearest metal Zn at 3.03 Å", "moved_from_there_Å": 0.31, "s_electrons_gained_in_r²SCAN": 0.1, "initial-state_shift_in_r²SCAN_eV": 0.22, "of_which_the_change_from_the_perfect_film_eV": 0.37, "shift_with_the_hole_eV": {"r²SCAN": -0.39, "LAK": -0.42, "HSE06": -0.47}}], "other_atoms_within_4_Å": {"columns": "the atom (and its neighbours), its distance from the defect in Å, its initial-state shift in r²SCAN, and the change in that from the perfect film, in eV", "rows": ["In 17 (5 O) 1.82 0.58 0.33", "In 3 (4 O, was 5 O) 2.06 0.21 0.74", "O 127 (In3Zn) 2.73 0.11 0.00", "O 166 (In2Ga) 2.88 -0.20 0.00", "O 153 (In2GaZn) 2.91 0.48 0.13", "O 162 (In2GaZn) 3.01 -0.14 0.17", "O 121 (InZn3) 3.06 0.04 -0.16", "Zn 51 (4 O) 3.09 0.14 0.05", "O 86 (InGaZn2) 3.09 0.36 -0.02", "O 126 (InGaZn) 3.21 -0.20 -0.20", "In 2 (5 O) 3.23 -0.19 -0.02", "O 76 (InGaZn) 3.43 -0.36 0.12", "O 94 (InGaZn2) 3.44 0.66 -0.23", "Ga 38 (4 O) 3.49 -0.05 -0.10", "O 72 (In2Ga) 3.61 0.42 0.23", "O 101 (In2Zn) 3.68 -0.60 -0.10", "O 136 (In2Ga) 3.80 0.04 -0.15", "Zn 65 (4 O) 3.81 0.34 -0.14"]}, "initial-state_shifts_in_r²SCAN_of_the_cell's_95_O": {"mean_change_from_the_perfect_film_of_the_13_within_4_Å_eV": 0.03, "greatest_eV": {"here": 0.8, "at_the_same_sites_in_the_perfect_film": 0.9}, "number_over_+0.8_eV": {"here": 0, "at_the_same_sites_in_the_perfect_film": 1}}, "mean_seconds_for_one_hole_on_16_vCPUs,_with_the_last_two_starting_from_r²SCAN's_orbitals": {"the start in PBEsol": 266, "r²SCAN": 428, "LAK": 492, "HSE06": 2828}, "run_times": ["r²SCAN ground state, with core levels and field gradients, in VASP, 2 runs (167 to 168 atoms): 577 to 859 s each on 16 vCPUs (AMD EPYC).", "single points with a core hole in r²SCAN, then LAK, then HSE06, in VASP, 2 runs (167 atoms): 3,798 to 4,233 s each on 16 vCPUs (AMD EPYC).", "LAK ground state, with core levels and field gradients, in VASP (167 atoms): 689 s on 16 vCPUs (AMD EPYC).", "HSE06 ground state, with core levels and field gradients, in VASP (167 atoms): 3,491 s on 16 vCPUs (AMD EPYC)."]}